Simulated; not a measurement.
{"formula": "C10H18O4Sn2", "space_group": "P-1", "property": "surface energy and band edges", "of": {"face": "(0 1 1)", "termination": "2 H, with H (out of H2C2O) at 0.49 Å, C (out of H2C2) at 0.82 Å, C (out of H2C) at 1.10 Å, half a plane of H at 1.44 Å, SnH2 at 1.60 Å, half a plane of H at 2.38 Å, H at 2.58 Å, 2 H (out of H2C) at 2.69 Å, H2C (out of H2C2) at 2.99 Å, HC2O (out of H2C2O) at 3.27 Å, H at 3.49 Å and HO at 3.93 Å beneath it as cut"}, "method": {"name": "r²SCAN+rVV10 on a slab, with HSE06 for the band edges that are marked so", "program": "dft", "known_error": "In our tests on ten faces, ionisation energies were on average 0.4 eV off in HSE06 and 0.8 in r²SCAN, and up to 1.1 and 1.7 too low (MgO), and seven faces' affinities 0.3 and 0.4 eV off on average, and up to 0.9 and 1.2; the surface energy is untested."}, "notes": ["The band edges are the crystal's own, and leave out the face's states in the gap.", "Layers, chains or molecules can stay where the learned potential left them, with forces under the limit, so the outer atoms' moves are unsure.", "The cut isn't flat, but goes round some atoms.", "The cut breaks 1.8 Sn–O (2.29 Å) bonds per nm², for the two new faces together.", "The slab is bare and stoichiometric. A learned potential (PET-OMat) chose its cut and starting positions, from which r²SCAN+rVV10 relaxed it, with its middle held. A reconstruction may have been missed.", "The values leave out spin–orbit coupling.", "The remaining notes are on the crystal's structure and ground state.", "The gap in r²SCAN+rVV10 is typically 20 to 30% too narrow, by our tests."], "caution": "Some of these results are doubtful; see the notes after them.", "structure": {"cell": {"a": 6.52, "b": 10.048, "c": 10.996, "alpha": 105.17, "beta": 102.02, "gamma": 90.57}, "sites": [["Sn", "2i", 0.0693, 0.2432, 0.2646], ["Sn", "2i", 0.4358, 0.2569, 0.7883], ["H", "2i", 0.0771, -0.0286, 0.156], ["H", "2i", 0.0533, 0.3545, 0.7195], ["H", "2i", 0.1746, 0.0647, 0.0603], ["H", "2i", 0.1841, 0.4968, 0.4266], ["H", "2i", 0.2054, 0.8192, 0.2887], ["H", "2i", 0.2351, 0.4094, 0.6396], ["H", "2i", 0.2523, 0.7526, 0.6163], ["H", "2i", 0.244, 0.4939, 0.8046], ["H", "2i", 0.3273, 0.471, 0.3017], ["H", "2i", 0.339, 0.0476, 0.2058], ["H", "2i", 0.3344, 0.8536, 0.7787], ["H", "2i", 0.3275, 0.6703, 0.7421], ["H", "2i", 0.3881, 0.2756, 0.0309], ["H", "2i", 0.3784, 0.7642, 0.4121], ["H", "2i", 0.4024, 0.3922, 0.4307], ["H", "2i", 0.3632, 0.7866, 0.9887], ["H", "2i", 0.4052, 0.0999, 0.9466], ["H", "2i", 0.418, 0.9326, 0.393], ["C", "2i", 0.0106, 0.5858, 0.9649], ["C", "2i", 0.0737, 0.0779, 0.4753], ["C", "2i", 0.0899, 0.033, 0.593], ["C", "2i", 0.1504, 0.5262, 0.0571], ["C", "2i", 0.1787, 0.0592, 0.1582], ["C", "2i", 0.2138, 0.3953, 0.7313], ["C", "2i", 0.2707, 0.4234, 0.3678], ["C", "2i", 0.2507, 0.7577, 0.7165], ["C", "2i", 0.3673, 0.8251, 0.3424], ["C", "2i", 0.4703, 0.2056, 0.9666], ["O", "2i", 0.0262, 0.6898, 0.924], ["O", "2i", 0.1662, 0.1728, 0.4488], ["O", "2i", 0.196, 0.0721, 0.7065], ["O", "2i", 0.3323, 0.5529, 0.1261]], "relaxed_in": "r²SCAN+rVV10", "starting_structure": "a calculated one from the Materials Cloud three-dimensional crystals database, as copied in the data set Massive Atomic Diversity", "slab": {"atoms": 204, "thickness_A": 18.8, "surface_cell": {"a": 6.52, "b": 16.72, "gamma": 82.5}}}, "values": {"surface_energy_J_per_m2": 0.24, "ionisation_energy_eV": 4.76, "electron_affinity_eV": 1.45, "ionisation_energy_hse06_eV": 5.52, "electron_affinity_hse06_eV": 1.06, "gap_at_face_eV": 2.08, "filled_surface_states_above_valence_top_eV": 0.59, "empty_surface_states_below_conduction_bottom_eV": 0.63, "tensile_surface_stress_averaged_over_directions_N_per_m": 0.1, "outer_atoms_move_out_from_slab_middle_A": {"H": {"least": -0.41, "greatest": -0.29}}}, "ground_state": {"method": "r²SCAN+rVV10", "program": "dft", "energy_above_hull_meV_per_atom": 236, "magnetic_order": "none"}, "notes_on_the_results": {"notes": ["Relaxing moves H atoms by up to 1.4 Å, so the values are of a face that has rearranged, and may no longer end as it was cut.", "Hydrogen atoms well under the face turn as it relaxes, so a thicker slab may have a lower surface energy, and a thinner slab gives 0.26 J/m².", "The gap at the face isn't converged with thickness: a thinner slab's is at most 1.46 eV.", "The remaining notes are on the crystal's structure and ground state.", "The crystal's relaxation moved far from the starting structure."]}, "run_times": {"this_property": ["The learned potential PET-OMat, first guess at the structure, which DFT may not use (68 atoms): 43 s on 4 vCPUs (AMD EPYC).", "The learned potential PET-OMat, screening and relaxations of candidate slabs, 6 runs: from 10 s (at most 128 atoms) to 21 min (at most 200 atoms, 7 faces) on 16 vCPUs (AMD EPYC), summing to 46 min.", "r²SCAN+rVV10 relaxation in a fixed cell, 6 runs (cell with vacuum): from 1.9 min (136 atoms, 6 k-points, 12 steps) to 5.5 min (136 atoms, 3 k-points, 22 steps) on 16 vCPUs (Intel Xeon), summing to 22 min.", "r²SCAN+rVV10 single point, 12 runs: from 13 s (68 atoms, 16 k-points) to 1.7 min (204 atoms, 8 k-points, cell with vacuum) on 16 vCPUs, summing to 9.8 min.", "r²SCAN+rVV10 single point with band energies, 5 runs: from 11 s (68 atoms, 12 k-points, bands at 1 k-point) to 3.5 min (204 atoms, 8 k-points, bands at 17 k-points, cell with vacuum) on 16 vCPUs (Intel Xeon), summing to 9.1 min.", "HSE06 single point with band energies (68 atoms, 12 k-points, bands at 4 k-points): 58 s on 32 vCPUs (Intel Xeon).", "HSE06 single point, 3 runs (136 atoms, cell with vacuum): from 69 s (2 k-points) to 3.5 min (4 k-points) on 16 vCPUs (Intel Xeon), summing to 6.8 min.", "Together these used 26 vCPU-hours.", "These runs were for 3 cuts of its faces together."]}}